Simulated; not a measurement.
{"formula": "GeO2", "space_group": "P4_2/mnm", "property": "relaxed structure and ground state", "method": {"name": "vdW-DF3-opt2", "program": "VASP 6.6.1", "in_general": "The crystal is relaxed with density functional theory in VASP, a plane-wave PAW code, using vdW-DF3-opt2, a nonlocal van der Waals functional, with spin. DFT starts from a learned potential's guess (PET-MAD or PET-OMat) where that lies near the starting structure, and from the starting structure too where the guess goes far. A few collinear magnetic orders are tried wherever a moment survives, and the relaxation keeps the starting symmetry unless such an order lowers it. All this is at 0 K, for perfectly ordered crystals, without zero-point energy, spin–orbit coupling or a Hubbard U. VASP gives the energies, forces and stresses, and our own optimiser moves the atoms and the cell, with the stress corrected for the finite cutoff."}, "structure": {"cell": {"a": 4.441, "c": 2.897}, "sites": [["Ge", "2a", 0, 0, 0], ["O", "4f", 0.3063, 0.3063, 0]], "relaxed_in": "vdW-DF3-opt2", "starting_structure": "a measured one from the Crystallography Open Database", "before_relaxation": {"space_group": "P4_2/mnm", "cell": {"a": 4.397, "c": 2.863}, "sites": [["Ge", "2a", 0, 0, 0], ["O", "4f", 0.3063, 0.3063, 0]]}}, "values": {"volume_Å3_per_atom": 9.52, "density_g_per_cm3": 6.08, "formation_energy_eV_per_atom": -1.802, "band_gap_eV": 1.46, "least_direct_gap_eV": 1.46, "magnetic_order": "none"}, "measured": ["Measured at an unlisted temperature: a = 4.397 Å and c = 2.863 Å (Haines et al., Physics and Chemistry of Minerals, 2000; COD 9006849). The relaxed volume is 3.2% larger. In the measured cell, the relaxed fractional coordinates put every atom within 0.01 Å of its measured place."], "notes_on_the_results": {"notes": ["Relaxed GeO₂: space group P4_2/mnm, 6 atoms in the primitive cell, 9.52 Å³ per atom, 6.08 g/cm³", "Neighbours: Ge has 6 O (4 at 1.89 and 2 at 1.92 Å) [GeO₆ octahedron, angles 80 to 100°]. O has 3 Ge (2 at 1.89 and 1 at 1.92 Å). The shortest Ge–Ge distance is 2.90 Å.", "Formation energy: −1.802 eV per atom, from Ge (space group Fd-3m) and O₂ molecules.", "Magnetism: no moments survive from a start with parallel spins.", "Band gap (vdW-DF3-opt2): 1.46 eV, direct, at Γ."]}, "run_times": {"this_calculation": ["VASP, vdW-DF3-opt2 single point, 2 runs (6 atoms): 14 s (320 k-points) and 17 s (72 k-points, spin-polarised, light settings) on 16 vCPUs (AMD EPYC).", "The learned potential PET-OMat, finite-difference Hessian to precondition DFT's relaxation (6 atoms): 11 s on 4 vCPUs (AMD EPYC).", "VASP, vdW-DF3-opt2 relaxation (6 atoms, 72 k-points, 3 steps): 27 s on 16 vCPUs (AMD EPYC).", "VASP, vdW-DF3-opt2 single point with band energies (6 atoms, 144 k-points, bands at 121 k-points): 32 s on 16 vCPUs (AMD EPYC).", "Together these used 25 vCPU-minutes."]}}